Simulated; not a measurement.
{"formula": "AgPO3", "space_group": "P2_1/c", "property": "point defect", "of": {"defect": "Ca on Ag's site"}, "method": {"name": "r²SCAN supercell at one k-point, searched from several starting structures in PBEsol, relaxed in VASP, given its energies by single points in our DFT code, corrected for its size, and set against HSE06's band edges", "program": "VASP 6.6.1 for the supercells' structures, with our DFT code for their energies, our DFT code for the band edges and the permittivity, and pydefect 0.10.1 for the correction", "known_error": "Twenty donors' levels were 0.15 eV from measured ones on average, but the seven deeper than 0.1 eV were 0.4 off and the worst 1.4; formation energies were 0.5 eV off for Schottky and Frenkel pairs, nearly all in halides, and a like calculation of neutral oxygen vacancies was 0.8 eV off. All those tests but the oxygen vacancies' had VASP's energies for the supercells, and not our DFT code's. The cells weren't relaxed again in our DFT code, which would usually change the energies only slightly."}, "notes": ["Charges from +1 to −1 were calculated, in a supercell of 80 atoms whose images lie 10.4 Å apart. There, at one mean-value k-point, away from Γ, VASP relaxed twelve defect structures with PBEsol, and then, with r²SCAN, the best at each charge that the defect held. A relaxation stops, often at its first step in the second functional, once it is predicted to gain under 4 meV more in the first or 8 meV in the second, and that gain is counted. One that runs out of steps may have up to 50 meV left. The size correction (after Kumagai and Oba) uses a static permittivity of 7.1 to 10.5 by axis.", "This Ca has its usual valence at a charge of +1, so at −1 the last electrons may be trapped on the host's atoms beside it. Only the nearest neighbours are listed, so longer bonds may be left out. HSE06 often makes so wide a gap too narrow, by a few tenths of an eV or, in the widest, by over 2 eV, so levels may lie further from one edge or both than is given, and one just inside the true gap may be missed. The edges' error also passes into the formation energies of charged states, and of those with a shallow or localised carrier.", "The remaining notes are on the crystal's structure and ground state.", "A crystal with this formula and space group has been made, but this one began from another, predicted structure, and needn't have the same arrangement of atoms.", "r²SCAN puts Cu's and Ag's filled d levels too high, so such a compound's gap is typically 0.8 to 1.5 eV too narrow, and can close."], "caution": "The crystal's structure or ground state is in some doubt; see the notes after the results.", "values": {"host_band_gap_eV": 3.82, "stable_charges": [1, -1], "transition_levels": [{"charges": "+1/-1", "above_valence_band_eV": 2.9, "below_conduction_band_eV": 0.93}], "formation_energy_with_fermi_level_at_valence_band_top_eV": {"+1": -0.3, "-1": 5.5}, "formation_energy_with_fermi_level_in_mid_gap_eV": 1.61, "growth_for_these_energies": {"favours_the_defect": "most", "chemical_potentials_from_elements_at_0_K_eV": {"Ca": -7.72, "Ag": 0.0}, "in_equilibrium_with": ["elemental Ag", "solid CaAgP₃O₉ (structure by analogy)"]}}, "structure": {"cell": {"a": 5.825, "b": 4.278, "c": 11.272, "beta": 109.72}, "sites": [["Ag", "4e", 0.1685, 0.139, 0.4222], ["P", "4e", 0.3563, 0.6277, 0.6709], ["O", "4e", 0.1174, 0.4928, 0.6679], ["O", "4e", 0.4335, 0.6309, 0.2868], ["O", "4e", 0.3842, 0.7256, 0.0565]], "relaxed_in": "r²SCAN", "starting_structure": "a calculated one from the Alexandria database"}, "ground_state": {"method": "r²SCAN", "program": "our DFT code", "energy_above_hull_meV_per_atom": 14, "magnetic_order": "none"}, "notes_on_the_results": {"notes": ["Aligned by the mean electrostatic potential, HSE06's valence-band top lies 0.89 eV below r²SCAN's, and its conduction-band bottom 0.42 eV above r²SCAN's, whose gap is 2.51 eV with the supercell's settings. Unless it is said below, a deep level stays put while those edges move, so its depth changes by that edge's shift.", "The formation energies and levels are from single points in our DFT code with r²SCAN, at the same k-point, on the structures that VASP relaxed: the perfect cell's and the defect's at charges of +1, 0 and −1. The elements' energies are our DFT code's too, as the chemical potentials are. The structures, the spins and the orbitals that decide which states count are VASP's. So are r²SCAN's own gap and band edges above.", "The level (+1/−1) takes more than one electron at once (negative U), and there the charge 0 lies 0.83 eV higher by a hydrogen-like estimate.", "At a charge of +1, it has 5 O at 2.23 to 2.46 Å, where Ag had 3 O at 2.24 to 2.56 Å, and lies 0.8 Å off the site. At a charge of −1, it has 6 O at 2.26 to 2.56 Å, where Ag had 3 O at 2.24 to 2.56 Å, and lies 0.9 Å off the site, and one P atom has moved 0.9 Å towards the defect's site.", "At a charge of −1 the extra electrons spread widely from each of the search's usual starting structures that settled in PBEsol, whose conduction band lies too low. So four distorted starting structures were relaxed again at a k-point where that band lies 0.62 eV higher. The lowest structure that kept those electrons localised was relaxed in r²SCAN at the usual k-point, and kept them there too.", "O₂ is taken as no richer than at 1000 K and 1 bar, and all else is at 0 K. With the Fermi level less than 0.30 eV above the valence-band top its energy is below zero, so it would form until it had pushed the Fermi level back.", "The remaining notes are on the crystal's structure and ground state.", "The crystal's relaxation moved far from the starting structure.", "The crystal lies 14 meV per atom above another structure of this formula, a measured one (COD 2229539) in space group P2_1/c too but with its atoms arranged differently."]}, "run_times": {"this_property": ["Our DFT code, r²SCAN single point (20 atoms, 36 k-points): 13 s on 4 vCPUs (Intel Xeon).", "Our DFT code, r²SCAN single point (20 atoms, 150 k-points): 10 s on 16 vCPUs (Intel Xeon).", "Our DFT code, HSE06 single point (20 atoms, 40 k-points): 70 s on 16 vCPUs (Intel Xeon).", "Our DFT code, r²SCAN single point with band energies (20 atoms, 80 k-points, bands at 4 k-points): 25 s on 4 vCPUs (Intel Xeon).", "Our DFT code, r²SCAN DFPT Γ-point phonons, permittivity and Born charges with their ground state (20 atoms, 60 k-points, further k-points of its own for the field's response): 87 s on 16 vCPUs (Intel Xeon).", "pydefect, finite-size charge corrections, 11 runs: 1 to 2 s each on 4 vCPUs (AMD EPYC), summing to 13 s.", "Our DFT code, r²SCAN single point, 4 runs (80 atoms, 1 k-point): from 20 s (charged cell) to 49 s (spin-polarised) on 4 vCPUs (Intel Xeon), summing to 2.1 min.", "Its runs, timed or not, include those on the perfect crystal, and any on an element, but not those behind its hull of competing phases."]}}